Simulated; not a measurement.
{"formula": "FeTe2", "space_group": "Pnnm", "property": "an insulator's quasiparticle gap, as photoemission measures it", "method": {"name": "G₀W₀, starting from the crystal as relaxed in r²SCAN", "program": "dft", "settings": {"start": "r²SCAN"}, "as_run": ["G₀W₀ from r²SCAN, by the DFT code, on the structure that r²SCAN relaxed in the DFT code, with the screening's full dependence on frequency and without spin–orbit coupling or phonons."], "by_quantity": ["band gap, least direct gap: G₀W₀ from r²SCAN"], "in_general": "One step of many-body perturbation theory corrects a starting functional's band edges for screened exchange and correlation. Excitons, phonons and spin–orbit coupling, which usually lower absorption edges, are left out. Started from r²SCAN it averaged 0.1 eV above 24 simple solids' measured gaps, and started from HSE06 0.3, scattering by 0.2. Those tests extrapolated the basis, where this calculation takes the DFT code's correction for it, and their errors needn't hold where compact d or f levels form a band edge. The DFT code calculates the quasiparticle levels. Our own scripts extrapolate them in k-points, apply the DFT code's correction for the incomplete basis, interpolate the corrections onto the crystal's denser bands, and for heavy atoms may estimate spin–orbit coupling from its effect in r²SCAN."}, "notes": ["G₀W₀ from r²SCAN, by the DFT code, on the structure that r²SCAN relaxed in the DFT code, with the screening's full dependence on frequency and without spin–orbit coupling or phonons."], "caution": "Some of these results are doubtful; see the notes after them.", "values": {"band_gap_by_G₀W₀_from_r²SCAN_in_eV": 0.63, "least_direct_gap_by_G₀W₀_from_r²SCAN_in_eV": 1.11, "excess_of_the_least_direct_gap_over_the_band_gap_by_G₀W₀_from_r²SCAN_in_eV": 0.47}, "structure": {"cell": {"a": 5.246, "b": 6.246, "c": 3.88}, "sites": [["Fe", "2a", 0, 0, 0], ["Te", "4g", 0.2241, 0.363, 0]], "relaxed_in": "r²SCAN", "starting_structure": "a calculated one from the Materials Project"}, "notes_on_the_results": {"notes": ["Band gap by G₀W₀: 0.63 eV, indirect, from a point near k = (0.33, 0, 0) to the zone-boundary point k = (0, 0.5, 0.5). The least direct gap is 1.11 eV, at a point near k = (0.19, 0, 0). Here k is in the reciprocal axes of the conventional cell.", "In r²SCAN, G₀W₀'s two edge states lie 0.44 eV apart. With bare exact exchange in place of r²SCAN's exchange and correlation they would lie 7.2 eV apart, so screening takes back 6.6 eV. The quasiparticles' weights Z are 0.75 at the top and 0.67 at the bottom.", "Convergence: 128 k-points, with the screening and the empty bands cut off at 100 eV, give an unconverged 1.18 eV between the final edge states. Extrapolating the mesh, from 64 and 128 points, changes that by 0.00 eV. The DFT code's own correction for the incomplete basis, taken from two further runs on that finer mesh, one without it and one with it and with the program's own choice of bands and screening cutoff, changes those states' separation by −0.54 eV. An edge lies between the mesh's points, where the correction is interpolated. The numerical error is about ±0.26 eV, mostly from the basis. That error's share from the basis isn't measured for this crystal, but is taken as 40% of the correction, and at least 0.25 eV.", "The compact d levels of Fe converge very slowly with the basis in GW, so where they form a band edge, the gap rests on the DFT code's correction for that basis, and may be off by a few tenths of an eV. If the gap lies between d levels of Fe, it is among the least sure in GW, and two starts can differ by over 0.5 eV. Spin–orbit coupling narrows r²SCAN's gap by 0.03 eV, and with its effect on each edge G₀W₀ would give about 0.60 eV."], "on_the_method": {"caveats": ["The compact d levels of Fe converge very slowly with the basis in GW, so where they form a band edge, the gap rests on the DFT code's correction for that basis, and may be off by a few tenths of an eV.", "An edge lies between the mesh's points, where the correction is interpolated. The numerical error is about ±0.26 eV, mostly from the basis. That error's share from the basis isn't measured for this crystal, but is taken as 40% of the correction, and at least 0.25 eV."], "uncertainty_of_the_calculation": {"band gap": "0.26 eV"}}}, "run_times": {"this_calculation": ["G₀W₀@r²SCAN quasiparticle energies with their ground state (6 atoms, 64 k-points, 337 bands, 100 eV screening cutoff): 39 s on 4 vCPUs (Intel Xeon).", "G₀W₀@r²SCAN quasiparticle energies with their ground state (6 atoms, 128 k-points, 337 bands, 100 eV screening cutoff): 29 s on 16 vCPUs (AMD EPYC).", "G₀W₀@r²SCAN quasiparticle energies without the basis correction, with their ground state (6 atoms, 128 k-points, 337 bands, 100 eV screening cutoff): 1.9 min on 16 vCPUs (Intel Xeon).", "G₀W₀@r²SCAN quasiparticle energies with the basis correction, with their ground state (6 atoms, 128 k-points, 237 bands, 100 eV screening cutoff): 3.0 min on 16 vCPUs (Intel Xeon).", "r²SCAN single point with band energies, 2 runs (6 atoms, 200 k-points): 7 s (bands at 34 k-points) and 8 s (bands at 3 k-points) on 4 vCPUs (Intel Xeon).", "r²SCAN+SOC single point with band energies (6 atoms, 120 k-points, with a search for the band edges over many further k-points): 7 s on 16 vCPUs (Intel Xeon).", "Together these used 93 vCPU-minutes."]}}